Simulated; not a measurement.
{"formula": "C3H8ON2", "space_group": "Fdd2", "property": "Raman spectrum", "method": {"name": "harmonic modes at Γ, from force constants by displacements in r²SCAN+rVV10, and Born charges and Raman tensors by perturbation theory in r²SCAN, with Placzek's formula for a powder's areas at 532 nm and 300 K, off resonance", "program": "The DFT code, with our own scripts for the modes, their symmetries and their areas", "known_error": "In our tests on 40 insulators, half of 110 measured Raman lines were met within 1.4%, and nine in ten within 7%; the line of largest area was the one that is measured strongest in 8 of 10 crystals (whose spectra we took from memory), and no efficiency was set against a measured one."}, "notes": ["Strongest means of largest area. Widths aren't calculated, and a narrow line may stand taller.", "Stability away from Γ wasn't calculated.", "The remaining notes are on the crystal's structure and ground state.", "In a crystal of molecules, the gap in r²SCAN+rVV10 was typically 35 to 45% narrower than by G₀W₀ in our tests."], "structure": {"cell": {"a": 11.108, "b": 18.712, "c": 4.535}, "sites": [["C", "8a", 0, 0, 0], ["C", "16b", 0.0701, 0.1755, 0.2701], ["H", "16b", -0.0005, 0.1639, 0.4302], ["H", "16b", 0.0288, 0.2025, 0.0825], ["H", "16b", 0.0807, 0.4698, 0.8811], ["H", "16b", 0.1083, 0.1248, 0.1943], ["O", "8a", 0, 0, 0.7248], ["N", "16b", 0.0911, 0.4709, 0.6584]], "relaxed_in": "r²SCAN+rVV10", "starting_structure": "a measured one from the Crystallography Open Database"}, "values": {"lines_allowed_by_symmetry": 81, "strongest_line_cm-1": 3000, "strongest_line_percent_of_area": 17, "strongest_line_efficiency_1e-9_per_cm_per_sr": 96, "total_efficiency_1e-9_per_cm_per_sr": 570, "lines": [{"frequency_cm-1": 31, "symmetry": "A2", "area_percent_of_strongest": null, "kinetic_energy_and_motion": "C 40%, N 32%, O 19%; shifts C₃H₈ON₂ groups"}, {"frequency_cm-1": 105, "symmetry": "B1", "area_percent_of_strongest": 22, "kinetic_energy_and_motion": "H 70%"}, {"frequency_cm-1": 146, "symmetry": "A1", "area_percent_of_strongest": 49, "kinetic_energy_and_motion": "C 51%, H 39%; turns C₃H₈ON₂ groups"}, {"frequency_cm-1": 1639, "symmetry": "A1", "area_percent_of_strongest": 4, "kinetic_energy_and_motion": "C 61%, H 18%, O 16%; stretches C–O"}, {"frequency_cm-1": 3000, "symmetry": "B2", "area_percent_of_strongest": 27, "kinetic_energy_and_motion": "H 96%; stretches C–H"}, {"frequency_cm-1": 3000, "symmetry": "A1", "area_percent_of_strongest": 100, "kinetic_energy_and_motion": "H 96%; stretches C–H"}, {"frequency_cm-1": 3001, "symmetry": "B1", "area_percent_of_strongest": 23, "kinetic_energy_and_motion": "H 96%; stretches C–H"}, {"frequency_cm-1": 3072, "symmetry": "A1", "area_percent_of_strongest": 38, "kinetic_energy_and_motion": "H 92%; stretches C–H antisymmetrically"}, {"frequency_cm-1": 3114, "symmetry": "B1", "area_percent_of_strongest": 22, "kinetic_energy_and_motion": "H 91%; stretches C–H antisymmetrically"}, {"frequency_cm-1": 3429, "symmetry": "A1", "area_percent_of_strongest": 59, "kinetic_energy_and_motion": "H 93%; stretches N–H"}], "other_lines_cm-1": [71, 75, 77, 79, 100, 114, 116, 118, 140, 141, 144, 171, 180, 208, 248, 250, 351, 352, 515, 520, 619, 626, 667, 672], "optical_modes_by_where_symmetry_allows_them": {"Raman": "20A2", "Raman and infrared": "19A1 + 21B1 + 21B2"}, "mean_electronic_permittivity": 2.35}, "ground_state": {"method": "r²SCAN+rVV10", "program": "dft", "energy_above_hull_meV_per_atom": 96, "magnetic_order": "none"}, "notes_on_the_results": {"notes": ["Of the 81 lines, 10 are described in full, and 47 of the highest aren't listed at all. What is described has about 58% of the area, and takes in the 8 strongest above 50 cm⁻¹.", "Its lines under 50 cm⁻¹ aren't counted among the strongest, in the shares or in the efficiencies. They lie close to the laser's own line, and their areas go nearly as the inverse square of an unsure frequency. As calculated, and in percent of the strongest line above 50 cm⁻¹, the area is 8 at 31 cm⁻¹.", "Polar modes are given at their transverse frequencies, with only the Raman area that is scattered near those. Their longitudinal and oblique waves scatter at other frequencies, up to 3469 cm⁻¹, and are left out of the lines, the total and the shares.", "The remaining notes are on the crystal's structure and ground state.", "Its volume ends 8% smaller than in the measured structure from which it began. The calculation leaves out thermal and zero-point expansion.", "Another structure of this formula, one from the Materials Project in space group P2_1/c, made of separate C₃H₈ON₂ molecules whose atoms are bonded differently, lies 8 meV per atom below the crystal."]}, "run_times": {"this_property": ["r²SCAN+rVV10 finite-difference Γ-point phonons with their ground state (28 atoms, 48 k-points): 8.6 min on 16 vCPUs (AMD EPYC).", "r²SCAN DFPT permittivity and Born charges with their ground state (28 atoms, 48 k-points): 30 s on 16 vCPUs (AMD EPYC).", "r²SCAN DFPT Raman tensors and χ⁽²⁾ with their ground state (28 atoms, 24 k-points, 64-point k-mesh for the field's response in a reduced basis): 6.5 min on 16 vCPUs (AMD EPYC).", "Together these used 4.2 vCPU-hours."]}}